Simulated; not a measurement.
{"formula": "LiInW2O8", "space_group": "C2/c", "property": "relaxed structure and formation energy", "method": {"name": "r²SCAN", "program": "dft", "known_error": "On oxides and halides in our tests, it missed measured formation enthalpies by 0.07 eV per atom and volumes by 1% on average. Its competing phases and elements may have used any of our builds. Put on one zero, their energies agreed within 0.13 meV per atom in nine of ten, but about one magnetic run in fifty ended in another state."}, "notes": ["The values with spin–orbit coupling rest on a further run, with no atom moved. All the others leave it out.", "The hull is built from a list of measured and predicted phases of these elements, in the same method. Most of those were relaxed by a learned potential and then loosely by DFT, which in a few left the potential's cell as it was.", "In our tests the cohesive energies of 22 transition metals missed by 0.4 eV per atom on average, and a compound carries its elements' errors in proportion.", "A label such as O1 counts that element's sites, in the structure's order.", "The formation energy is relative to bcc Li, tetragonal In, bcc W and O₂ molecules.", "Our list of phases has no other structure of this formula, so none was compared.", "In a wide-gap oxide of Ti, V, Nb, Ta, Mo or W, the gap in r²SCAN is typically 0 to 15% below the measured edge of absorption, by our tests."], "values": {"formation_energy_eV_per_atom": -2.287, "energy_above_hull_meV_per_atom": 0, "cohesive_energy_eV_per_atom": 5.84, "band_gap_eV": 3.59, "gap_is_direct": false, "least_direct_gap_eV": 3.68, "density_g_per_cm3": 7.41, "volume_Å3_per_atom": 11.53, "magnetic_order": "none", "formation_energy_with_spin_orbit_eV_per_atom": -2.277, "band_gap_with_spin_orbit_eV": 3.57, "least_direct_gap_with_spin_orbit_eV": 3.67, "dimensions_of_bonding": 3, "is_polar": false, "nearest_neighbours_Å": {"W–O": 1.78, "Li–O": 2.05, "In–O": 2.12}, "neighbours": {"Li": "6 O (2 at 2.05, 2 at 2.12 and 2 at 2.45 Å) [LiO₆ octahedron, uneven bonds, angles 72 to 112°]", "In": "6 O (2 at 2.12, 2 at 2.14 and 2 at 2.22 Å) [InO₆ octahedron, angles 78 to 105°]", "W": "6 O at 1.78 to 2.19 Å [WO₆ octahedron, uneven bonds, angles 73 to 103°]", "O1": "1 W at 1.79 Å, 1 In at 2.14 Å (W–O–In 131°) and 1 Li at 2.45 Å", "O2": "1 W at 1.78 Å, 1 Li at 2.12 Å and 1 In at 2.22 Å", "O3": "2 W at 1.94 and 2.19 Å and 1 In at 2.12 Å", "O4": "2 W at 1.86 and 2.10 Å and 1 Li at 2.05 Å"}, "shortest_distances_of_other_pairs_Å": {"W–W": 3.24, "Li–In": 3.31, "Li–W": 3.42, "In–W": 3.58}, "lowest_mixture_of_other_formulas": [{"formula": "Li2W2O7", "space_group": "P-1", "share_of_atoms": 0.458, "formation_energy_eV_per_atom": -2.385, "structure_is_from": "the Materials Project"}, {"formula": "In2WO6", "space_group": "Pbcn", "share_of_atoms": 0.375, "formation_energy_eV_per_atom": -2.057, "structure_is_by_analogy": true}, {"formula": "WO3", "space_group": "Pbcn", "share_of_atoms": 0.167, "formation_energy_eV_per_atom": -2.313, "structure_is_from": "the Materials Project"}], "energy_above_that_mixture_meV_per_atom": -37}, "measured": ["Measured at 293 K: a = 9.581 Å, b = 11.590 Å, c = 4.957 Å and β = 91.08° (Naidu et al., Journal of Solid State Chemistry, 2011; COD 1563186). The relaxed volume is 0.6% larger. In the measured cell, the relaxed fractional coordinates put every atom within 0.23 Å of its measured place.", "Measured: density 7.31 g/cm³ (single crystal).", "Measured: density 7.42 g/cm³ (X-ray density, X-ray diffraction).", "Measured: volume 11.47 Å³/atom (293 K, diffraction)."], "structure": {"cell": {"a": 9.594, "b": 11.665, "c": 4.947, "beta": 90.96}, "sites": [["Li", "4e", 0, 0.1476, 0.25], ["In", "4e", 0, 0.6636, 0.25], ["W", "8f", 0.2421, 0.0899, 0.7474], ["O", "8f", 0.1288, 0.3175, 0.1038], ["O", "8f", 0.121, 0.1882, 0.5994], ["O", "8f", 0.1444, 0.4473, 0.5624], ["O", "8f", 0.1438, 0.0493, 0.0548]], "relaxed_in": "r²SCAN", "before_relaxation": {"source": "a measured one from the Crystallography Open Database", "space_group": "C2/c", "cell": {"a": 9.581, "b": 11.59, "c": 4.957, "beta": 91.08}, "sites": [["Li", "4e", 0, 0.1588, 0.25], ["In", "4e", 0, 0.6611, 0.25], ["W", "8f", 0.2424, 0.0893, 0.7506], ["O", "8f", 0.112, 0.331, 0.113], ["O", "8f", 0.119, 0.188, 0.596], ["O", "8f", 0.142, 0.45, 0.562], ["O", "8f", 0.148, 0.049, 0.057]]}}, "notes_on_the_results": {"notes": ["DFT reaches this structure both by itself and after a learned potential has taken the relaxation's first steps. No distortion of lower symmetry was looked for, except any that an order of spins or orbitals brings, so the crystal may be unstable against one.", "Through its 6 O, Li shares edges with 2 In, and corners with 8 W. Through its 6 O, In shares edges with 2 Li, and corners with 8 W. Through its 6 O, W shares edges with 2 W, and corners with 4 Li and 4 In.", "The relaxed crystal is itself among the listed phases, one from the Materials Project, and the Materials Project or the COD lists a sample in its space group.", "No moments survive from a start with parallel spins.", "The band gap is indirect, from a point near k = (0.51, 0.01, −0.28) to the zone-boundary point k = (0, 1, 0). The least direct gap lies at the zone-boundary point k = (0, 1, 0). Here k is in the reciprocal axes of the conventional cell."]}, "run_times": {"relaxation_and_ground_state": ["The learned potential PET-MAD, first guess at the structure, which DFT may not use (24 atoms): 14 s on 4 vCPUs (Intel Xeon).", "r²SCAN single point, 3 runs (24 atoms): from 12 s (24 k-points) to 21 s (36 k-points, spin-polarised) on 4 vCPUs (AMD EPYC), summing to 54 s.", "r²SCAN single point (24 atoms, 144 k-points): 11 s on 16 vCPUs (AMD EPYC).", "r²SCAN relaxation, 2 runs (24 atoms): 12 s (36 k-points, 6 steps) and 12 s (24 k-points, 7 steps) on 16 vCPUs (AMD EPYC).", "r²SCAN single point with band energies (24 atoms, 36 k-points, bands at 84 k-points): 11 s on 16 vCPUs (AMD EPYC).", "r²SCAN single point with band energies, 2 runs (24 atoms, 36 k-points): 14 s (bands at 15 k-points) and 18 s (bands at 20 k-points) on 4 vCPUs (AMD EPYC).", "r²SCAN+SOC single point with band energies (24 atoms, 24 k-points, bands at 12 k-points): 14 s on 16 vCPUs (AMD EPYC).", "Together these used 23 vCPU-minutes."]}}